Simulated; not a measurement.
{"film": "amorphous SiOCN with 11% H", "gas": "O₂", "method": "Plane-wave PAW DFT in VASP 6.6.1, at Γ, in fixed periodic cells with one neutral molecule or atom of the gas. The learned potential PET-MAD-S 1.6, with D3, proposed the sites and paths, and chose the optimiser's steps. It knows no spin, so it was shown N₂ in place of O₂. The search can therefore miss places where O₂ takes an electron from the film or reacts with it. Any structure here was then relaxed on r²SCAN+rVV10's own forces, with a cutoff of 400 eV and VASP's standard PAW datasets for most non-metals. Those settings also gave the vibrations, and leave multiple bonds such as N₂'s about 1% too long. Energies are single points at those structures, with more accurate datasets and a cutoff of 600 eV, in r²SCAN+rVV10, rev-vdW-DF2, PBE0-D3(BJ) and r²SCAN. The last lacks long-range dispersion, and any of them may prefer another site or path than the first's. O₂ is held in its triplet. Energies have no zero-point or thermal term, unless they say so.", "cells": "The film is modelled by 5 periodic cells, with no surface, which were chosen from 12 for a low energy and a wide gap. Each was built from chosen groups, with no dangling bond, by Wooten, Winer and Weaire's bond switching on our own rough springs, at a chosen 2.25 g/cm³, so its chemistry is assumed, and a deposited film has more defects. The learned potential PET-MAD-S 1.6 then relaxed each, with or without a brief anneal, and kept whichever of 40 or more local disturbances lowered it, and r²SCAN+rVV10 relaxed it to zero stress. This case tried 5 of them, with their atoms relaxed again in VASP.", "check_against_measurements": "This case has no verdict of its own. r²SCAN+rVV10's medians, with zero-point energy, were compared with measurements by marks that were set beforehand. Plain, melt-quenched amorphous SiO₂ passes, against silica glass. For He, Ne, H₂, O₂, Ar and N₂ the barriers to diffusion are off by 0.11 eV (14%) on average, and the permeabilities, at 200 to 1,000 °C, by a factor of 5. With Kr too, the permeabilities' activation energies are off by 0.16 eV (19%). Ar's barriers are too high, and O₂'s and N₂'s too low. SiO₂ of ordinary density that was built by bond switching is too open: its permeabilities are about 30 times too high, and their activation energies just miss their mark of 25%. A looser set of four barriers to diffusion, whose real films may differ from these cells, is off by 44%, and misses its mark of 35%. He's in amorphous ZrSiO₄ is within 1%, and water's is too low by under 10% in SiO₂ and by about a quarter in porous SiCOH, but H₂'s in hydrogenated carbon is six times too high. Against membranes that probably have pores or defects, with no mark, the activation energies of He and H₂ in SiC:H are six to eight times too high, and in the most methylated SiCOH, He's is about 20% too high and CO₂'s a third of the measured one. So a deposited film may pass a gas far more easily than these cells do.", "known_errors": "These are of the barrier to permeation in r²SCAN+rVV10, with percentages of the values' mean size. A case's cells scatter by 0.42 eV (37%) on average, as a standard deviation, so a median of five is itself rough. In cells of 22 films, nearly all of light elements, eight k-points or single points in a second code (our DFT code) each moved it by under 0.01 eV (under 1%) on average. Relaxing at the final settings moved it by 0.02 eV (1%), mostly through one cell that fell by a fifth. In the learned potential, eight copies of the cell with one molecule lowered it by 0.04 eV (3%) on average, and by up to 0.12 eV, in the 20 that converged. A harder search from another seed gave the same value, to 0.03 eV, in 24 of 28 cells, a lower one in two, a higher one in one, and no path in one. ", "film_alone": {"atoms_in_a_cell": {"Si": 40, "O": 40, "N": 18, "C": 10, "H": 14}, "density_g_per_cm3": 2.34, "median_gap_at_Γ_eV": {"r²SCAN+rVV10": 4.68, "rev-vdW-DF2": 4.05, "PBE0-D3(BJ)": 6.46, "r²SCAN": 4.78}}, "definitions": "A cell's path is the lowest that was found on which the gas can go on without end, in any one direction, through the periodic film. A window is a narrow place between two voids, and a top is a maximum of the energy along a path. The barrier to permeation is the highest top's energy minus the free gas's, and is negative where the whole path lies below that. The barrier to diffusion is that top's energy minus the cell's lowest site's, for a gas that has come to equilibrium among the sites. The gas has to stay whole, with no new covalent bond, though it may bind to a metal's ion, and H₂O, NH₃, HF and H₂ to any cation. Nothing here includes pinholes, cracks, grain boundaries, pores wider than a cell or transport after a reaction, any of which can carry far more in a real film. The potential searched the windows, dropping any hop in which the gas reacts, and it alone shows that a path joins up. DFT converged those of its tops that could be the highest, and their rivals, and then relaxed to both sides of the highest. A ring is a loop of the film's bonds at that top. The gas is followed in straight lines from the top to the minima on both sides, and may cross the smallest ring well before or after the top, which counts only if that ring is still whole. A larger ring is also named if one was found around the gas at the top. A top's lowest vibration is taken for the one along the path, and is left out. The gas's vibrations are harmonic, with the film held. One whose force constant is negative or under 0.05 eV/Å² is listed as soft, and is raised to that wherever it's used. The film's strain energy is that of its atoms as they stand, with the gas taken away, minus the relaxed film's. Two of the film's atoms count as bonded up to 0.33 Å beyond their covalent radii's sum, but not a metal to a metal, Si or Ge, nor two cations that only share an edge. A bond is listed as broken or made only if their distance also changes by more than 0.5 Å.", "cells_with_a_value": 5, "doubts": ["Some of these results are doubtful; see the notes after them."], "median_barrier_to_permeation_eV": {"r²SCAN+rVV10": 0.46, "rev-vdW-DF2": 0.57, "PBE0-D3(BJ)": 0.61, "r²SCAN": 0.72}, "methods_with_dispersion_agree_on_that": {"on_the_sign": true, "spread_eV": 0.15, "as_a_percent_of_r²SCAN+rVV10's": 33}, "median_barrier_to_diffusion_eV": {"r²SCAN+rVV10": 0.79, "rev-vdW-DF2": 0.87, "PBE0-D3(BJ)": 0.87, "r²SCAN": 0.84}, "r²SCAN+rVV10's_medians_with_the_gas's_zero-point_energy_eV": {"permeation": 0.5, "diffusion": 0.81}, "rough_permeability": {"about": "By transition-state theory at each cell's highest top alone: (kT/h) × (q_top/q_gas) × exp(−E/kT) × L²/(3V) ÷ RT. E is the barrier to permeation with no zero-point energy, L the path's repeat and V the cell's volume. q_top is the partition function of the gas's vibrations there, less the lowest, and q_gas the free ideal gas's in a unit volume, both from the bottoms of their wells. Every method takes r²SCAN+rVV10's vibrations. For a dilute gas, the flux through a film is this times the difference in pressure, divided by the thickness. It leaves out other paths and tops, tunnelling, the film's own motion and any change in the film on heating. It's therefore uncertain by a power of ten at best, and by many where the barrier is high, the film is cold or the cells differ.", "median_log10_of_mol_per_m_s_Pa": {"25 °C": {"r²SCAN+rVV10": -23.5, "rev-vdW-DF2": -25.4, "PBE0-D3(BJ)": -26.0, "r²SCAN": -27.9}, "200 °C": {"r²SCAN+rVV10": -20.3, "rev-vdW-DF2": -21.5, "PBE0-D3(BJ)": -21.8, "r²SCAN": -23.0}, "400 °C": {"r²SCAN+rVV10": -18.6, "rev-vdW-DF2": -19.4, "PBE0-D3(BJ)": -19.7, "r²SCAN": -20.5}}, "r²SCAN+rVV10's_in_each_cell": {"25 °C": [-17.6, -23.5, -28.2, -15.5, -43.0], "200 °C": [-16.6, -20.3, -23.3, -15.2, -32.9], "400 °C": [-16.1, -18.6, -20.8, -15.0, -27.8]}}, "by_cell": {"cell 1": {"search": "The potential tried 71 windows and relaxed 13 hops among 16 sites, in 15,630 force calls. The path repeats after 11.7 Å. DFT was run at 1 of its 4 tops, and at 0 of rival paths.", "highest_top": {"energy_above_the_free_gas_eV": {"r²SCAN+rVV10": 0.1, "rev-vdW-DF2": 0.21, "PBE0-D3(BJ)": 0.22, "r²SCAN": 0.33}, "r²SCAN+rVV10": {"it_is": "a converged saddle", "zero-point_energy_above_the_free_gas's_eV": 0.04, "gas's_wavenumbers_per_cm": [140, 150, 180, 190, 1630], "gas's_bonds_Å": [1.224], "nearest_contacts_Å": "O···H 2.27, O···O 2.61, O···O 2.68, O···H 2.73, O···O 2.80, O···C 2.97", "gas's_Bader_charge": -0.04, "gas's_share_of_its_free_spin": 0.99, "from_its_centre_to_the_untouched_film's_nearest_atom_Å": 2.12, "film's_largest_move_Å": "H 0.19", "film's_strain_energy_eV": 0.06, "film's_bonds_changed": "none", "gas's_atoms_from_its_centre_Å": "O -0.52 0.16 0.27; O 0.52 -0.16 -0.27", "film's_atoms_within_4_Å_of_that_centre": "H -1.41 -0.89 -1.53; O 0.88 -1.09 2.14; O 1.43 2.06 -1.46; H -0.22 -2.04 -2.11; C -1.28 -1.93 -1.84; O -1.13 2.57 -1.01; O -0.46 -2.94 0.85; N 0.89 2.82 0.97; Si 0.40 3.04 -0.66; Si -1.60 -2.98 -0.31; Si 0.19 -2.59 2.29; H -1.33 1.82 2.78; Si 2.12 -0.48 2.97; H 0.28 3.30 1.64; O -2.87 -2.27 0.53; H 1.00 0.11 -3.65; Si 2.41 2.51 1.75; N 2.90 1.01 2.52"}}, "barrier_to_diffusion_eV": {"r²SCAN+rVV10": 0.41, "rev-vdW-DF2": 0.48, "PBE0-D3(BJ)": 0.45, "r²SCAN": 0.42}, "the_step_across_that_top_in_r²SCAN+rVV10": {"gas's_move_Å": 5.4, "film's_largest_move_Å": 0.0, "smallest_ring_found_that_the_gas_passes_through": "Si₈CN₂O₅", "top_above_the_minima_on_its_two_sides,_at_the_relaxations'_settings_eV": [0.38, 0.38]}}, "cell 2": {"search": "The potential tried 72 windows and relaxed 35 hops among 30 sites, in 27,423 force calls. The path repeats after 16.4 Å. DFT was run at 2 of its 5 tops, and at 1 of rival paths. It found a dip beside the highest, and so searched on beyond that.", "highest_top": {"energy_above_the_free_gas_eV": {"r²SCAN+rVV10": 0.46, "rev-vdW-DF2": 0.57, "PBE0-D3(BJ)": 0.61, "r²SCAN": 0.72}, "r²SCAN+rVV10": {"it_is": "a converged saddle", "zero-point_energy_above_the_free_gas's_eV": 0.04, "gas's_wavenumbers_per_cm": [140, 150, 190, 230, 1610], "gas's_bonds_Å": [1.226], "nearest_contacts_Å": "O···H 2.14, O···H 2.19, O···H 2.60, O···O 2.68, O···N 2.77, O···C 2.79", "gas's_Bader_charge": -0.05, "gas's_share_of_its_free_spin": 0.98, "from_its_centre_to_the_untouched_film's_nearest_atom_Å": 1.34, "film's_largest_move_Å": "H 1.21", "film's_strain_energy_eV": 0.37, "film's_bonds_changed": "none", "gas's_atoms_from_its_centre_Å": "O 0.60 0.12 -0.06; O -0.60 -0.12 0.06", "film's_atoms_within_4_Å_of_that_centre": "H 0.27 -2.13 -0.08; H -0.71 0.75 -1.89; H -0.57 2.03 1.52; O 1.03 -0.75 2.44; N -0.55 1.44 2.34; C -0.10 1.51 -2.37; C 0.36 -2.99 0.58; Si 0.90 0.79 2.95; O 0.96 -2.07 -2.24; O 0.29 3.20 0.24; Si 0.11 3.05 -1.38; O 2.49 0.50 -2.26; Si 1.01 -2.37 2.24; H -0.67 -3.30 0.76; O -1.39 -1.16 -2.98; Si 1.33 0.86 -3.37; H -0.77 1.95 -3.12; O -2.46 -2.00 2.08; O 2.27 1.57 2.61; Si -1.92 0.92 3.18; O -3.15 0.80 2.13"}}, "barrier_to_diffusion_eV": {"r²SCAN+rVV10": 0.79, "rev-vdW-DF2": 0.87, "PBE0-D3(BJ)": 0.87, "r²SCAN": 0.84}, "the_step_across_that_top_in_r²SCAN+rVV10": {"gas's_move_Å": 2.6, "film's_largest_move_Å": 1.1, "smallest_ring_found_that_the_gas_passes_through": "Si₁₂C₅N₄O₃", "top_above_the_minima_on_its_two_sides,_at_the_relaxations'_settings_eV": [0.0, 0.6]}}, "cell 3": {"search": "The potential tried 71 windows and relaxed 13 hops among 13 sites, in 17,764 force calls. The path repeats after 11.6 Å. DFT was run at 1 of its 3 tops, and at 0 of rival paths.", "highest_top": {"energy_above_the_free_gas_eV": {"r²SCAN+rVV10": 0.72, "rev-vdW-DF2": 0.87, "PBE0-D3(BJ)": 0.86, "r²SCAN": 0.98}, "r²SCAN+rVV10": {"it_is": "a converged saddle", "zero-point_energy_above_the_free_gas's_eV": 0.04, "gas's_wavenumbers_per_cm": [110, 160, 240, 260, 1570], "gas's_bonds_Å": [1.231], "nearest_contacts_Å": "O···H 2.37, O···O 2.57, O···H 2.60, O···H 2.61, O···N 2.62, O···O 2.62", "gas's_Bader_charge": -0.08, "gas's_share_of_its_free_spin": 0.97, "from_its_centre_to_the_untouched_film's_nearest_atom_Å": 1.97, "film's_largest_move_Å": "H 1.19", "film's_strain_energy_eV": 0.34, "film's_bonds_changed": "none", "gas's_atoms_from_its_centre_Å": "O -0.11 -0.60 0.09; O 0.11 0.60 -0.09", "film's_atoms_within_4_Å_of_that_centre": "H 0.48 -0.52 -2.20; N -2.65 0.06 0.08; H 0.37 -0.36 2.63; O 2.19 -1.72 0.33; Si -2.21 0.83 1.51; O -0.92 1.64 2.08; Si 2.52 -0.35 1.24; C 0.98 0.33 -2.66; H 0.27 1.16 -2.64; N 2.88 0.86 0.02; H -2.89 0.69 -0.68; Si 2.43 0.98 -1.73; C 1.40 -0.06 2.84; O -2.18 -2.01 -1.46; Si -3.10 -1.54 -0.23; O 1.22 -2.61 -2.16; O -2.48 -0.28 2.68; O 2.02 2.55 -1.86; Si 2.30 -2.83 -0.91; N -2.81 -2.49 1.17; H 1.80 -0.91 3.43"}}, "barrier_to_diffusion_eV": {"r²SCAN+rVV10": 1.05, "rev-vdW-DF2": 1.17, "PBE0-D3(BJ)": 1.12, "r²SCAN": 1.1}, "the_step_across_that_top_in_r²SCAN+rVV10": {"gas's_move_Å": 9.1, "film's_largest_move_Å": 0.1, "smallest_ring_found_that_the_gas_passes_through": "Si₈C₂NO₅", "larger_ring_found_around_the_gas_at_the_top": "Si₉C₂N₄O₃", "top_above_the_minima_on_its_two_sides,_at_the_relaxations'_settings_eV": [0.89, 1.05]}}, "cell 4": {"search": "The potential tried 73 windows and relaxed 62 hops among 44 sites, in 26,680 force calls. The path repeats after 11.8 Å. DFT was run at 1 of its 7 tops, and at 2 of rival paths.", "highest_top": {"energy_above_the_free_gas_eV": {"r²SCAN+rVV10": -0.01, "rev-vdW-DF2": 0.14, "PBE0-D3(BJ)": 0.11, "r²SCAN": 0.21}, "r²SCAN+rVV10": {"it_is": "a converged saddle", "zero-point_energy_above_the_free_gas's_eV": 0.03, "gas's_wavenumbers_per_cm": [120, 140, 150, 170, 1620], "gas's_bonds_Å": [1.226], "nearest_contacts_Å": "O···H 2.36, O···O 2.69, O···O 2.79, O···O 2.82, O···C 3.02, O···O 3.08", "gas's_Bader_charge": -0.02, "gas's_share_of_its_free_spin": 0.99, "from_its_centre_to_the_untouched_film's_nearest_atom_Å": 2.2, "film's_largest_move_Å": "H 0.14", "film's_strain_energy_eV": 0.04, "film's_bonds_changed": "none", "gas's_atoms_from_its_centre_Å": "O -0.17 0.03 0.59; O 0.17 -0.03 -0.59", "film's_atoms_within_4_Å_of_that_centre": "H 2.13 0.55 0.72; O -1.48 -2.20 -0.12; O -1.67 2.39 0.61; C 2.79 -0.20 1.15; O 0.80 2.93 0.23; O -0.51 2.31 -2.01; Si -0.65 3.01 -0.50; N 1.45 -2.92 0.36; Si -0.29 -3.28 0.14; H 2.50 -0.34 2.20; Si 2.87 -1.83 0.31; Si -3.04 -1.76 0.13; O -2.91 -1.24 1.69; O -3.63 -0.70 -0.94; O 3.40 -1.58 -1.24"}}, "barrier_to_diffusion_eV": {"r²SCAN+rVV10": 0.3, "rev-vdW-DF2": 0.41, "PBE0-D3(BJ)": 0.34, "r²SCAN": 0.31}, "the_step_across_that_top_in_r²SCAN+rVV10": {"gas's_move_Å": 5.1, "film's_largest_move_Å": 0.1, "smallest_ring_found_that_the_gas_passes_through": "Si₁₁CN₃O₇", "top_above_the_minima_on_its_two_sides,_at_the_relaxations'_settings_eV": [0.25, 0.25]}}, "cell 5": {"search": "The potential tried 71 windows and relaxed 13 hops among 44 sites, in 15,975 force calls. The path repeats after 11.4 Å. DFT was run at 1 of its 2 tops, and at 0 of rival paths.", "highest_top": {"energy_above_the_free_gas_eV": {"r²SCAN+rVV10": 1.56, "rev-vdW-DF2": 1.73, "PBE0-D3(BJ)": 1.74, "r²SCAN": 1.83}, "r²SCAN+rVV10": {"it_is": "a converged saddle", "zero-point_energy_above_the_free_gas's_eV": 0.06, "gas's_wavenumbers_per_cm": [180, 220, 330, 340, 1600], "gas's_bonds_Å": [1.226], "nearest_contacts_Å": "O···O 2.37, O···O 2.41, O···O 2.44, O···O 2.47, O···O 2.74, O···Si 2.82", "gas's_Bader_charge": -0.05, "gas's_share_of_its_free_spin": 0.97, "from_its_centre_to_the_untouched_film's_nearest_atom_Å": 1.73, "film's_largest_move_Å": "H 1.41", "film's_strain_energy_eV": 0.76, "film's_bonds_changed": "none", "gas's_atoms_from_its_centre_Å": "O 0.01 0.14 0.60; O -0.01 -0.14 -0.60", "film's_atoms_within_4_Å_of_that_centre": "O 1.16 -2.10 0.04; O 0.83 2.24 -0.33; O -1.42 -1.78 0.97; O -1.88 1.48 -0.75; O 2.74 0.26 0.38; Si -0.68 2.59 -0.84; Si -0.18 -2.77 0.68; Si 2.36 1.77 -0.19; Si -2.83 -1.17 1.45; Si -3.32 1.42 0.05; N -3.63 -0.24 0.26; Si 2.51 -2.69 -0.61; O -1.20 3.58 0.35; O -0.32 2.61 2.77; O -2.61 -0.25 2.78; O -0.62 -3.76 -0.53; O 2.91 1.85 -1.71"}}, "barrier_to_diffusion_eV": {"r²SCAN+rVV10": 1.86, "rev-vdW-DF2": 2.0, "PBE0-D3(BJ)": 1.97, "r²SCAN": 1.93}, "the_step_across_that_top_in_r²SCAN+rVV10": {"gas's_move_Å": 7.0, "film's_largest_move_Å": 0.1, "smallest_ring_found_that_the_gas_passes_through": "Si₇N₂O₅", "top_above_the_minima_on_its_two_sides,_at_the_relaxations'_settings_eV": [1.86, 1.87]}}}, "notes_on_the_results": {"doubts": ["In r²SCAN+rVV10 the gas stops in a dip beside cell 2's highest top, and the top beyond that dip wasn't found, so the value is only a lower bound for that path."]}, "run_times": ["r²SCAN+rVV10 relaxation and vibrations of the free gas, in VASP (2 atoms): 442 s on 16 vCPUs (AMD EPYC).", "single points in r²SCAN+rVV10, then rev-vdW-DF2, then r²SCAN, then PBE0-D3(BJ), in VASP, 16 runs (2 to 124 atoms): 340 to 3,143 s each on 16 vCPUs (AMD EPYC, Intel Xeon).", "r²SCAN+rVV10 relaxation of the film alone, in VASP, 8 runs (122 atoms): 182 to 794 s each on 16 vCPUs (AMD EPYC, Intel Xeon).", "the search for sites and paths with the learned potential PET-MAD-S 1.6, 5 runs (124 atoms): 2,773 to 6,941 s each on 16 vCPUs (AMD EPYC, Intel Xeon).", "r²SCAN+rVV10 relaxation of the gas at a site, in VASP, 17 runs (124 atoms): 476 to 3,166 s each on 16 vCPUs (AMD EPYC, Intel Xeon).", "r²SCAN+rVV10 search for the saddle at a top, in VASP, 10 runs (124 atoms): 685 to 1,764 s each on 16 vCPUs (AMD EPYC, Intel Xeon).", "r²SCAN+rVV10 relaxations from both sides of the highest top, in VASP, 5 runs (124 atoms): 1,810 to 4,630 s each on 16 vCPUs (AMD EPYC, Intel Xeon).", "single points in r²SCAN+rVV10, in VASP, 10 runs (122 atoms): 289 to 450 s each on 16 vCPUs (AMD EPYC, Intel Xeon).", "r²SCAN+rVV10 vibrations of the gas in the held film, in VASP, 10 runs (124 atoms): 1,142 to 2,875 s each on 16 vCPUs (AMD EPYC, Intel Xeon)."]}